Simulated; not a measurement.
{"formula": "Pb2ScTaO6", "space_group": "Fm-3m", "property": "spin–orbit splittings at the band edges", "method": {"name": "r²SCAN with spin–orbit coupling", "program": "dft", "known_error": "In our tests on 11 semiconductors with no atom heavier than tellurium, r²SCAN's split-off energies were typically 5% under the measured ones (in Carrier and Wei, arXiv:cond-mat/0403409), while its gaps are usually too narrow, and its spin splittings have had only one test against measurement (Sakano et al., arXiv:1205.3005)."}, "notes": ["The bands, and so the gap, were made self-consistent with spin–orbit coupling, with no atom moved.", "The crystal has an inversion, which with time reversal keeps every level twofold, so no band's spins are split.", "The remaining notes are on the crystal's structure and ground state.", "A real form can lie above another if it is made at high pressure or temperature. DFT can also misrank two forms, as r²SCAN puts rutile above anatase, and hcp Co above bcc.", "In a wide-gap oxide of Ti, V, Nb, Ta, Mo or W, the gap in r²SCAN is typically 0 to 15% below the measured edge of absorption, by our tests.", "With spin–orbit coupling a gap in r²SCAN is usually too narrow, so it needn't be nearer the real one than the gap without."], "values": {"r²SCAN_gap_without_the_coupling_eV": 3.07, "r²SCAN_gap_with_the_coupling_eV": 2.66, "valence_top_at": "X", "conduction_bottom_at": "X", "valence_spin_splitting_meV": 0, "valence_spin_splitting_coefficient_α_eV_Å": 0, "conduction_spin_splitting_meV": 0, "conduction_spin_splitting_coefficient_α_eV_Å": 0}, "structure": {"cell": {"a": 8.132}, "sites": [["Pb", "8c", 0.25, 0.25, 0.25], ["Sc", "4a", 0, 0, 0], ["Ta", "4b", 0.5, 0.5, 0.5], ["O", "24e", 0.2563, 0, 0]], "relaxed_in": "r²SCAN", "starting_structure": "a calculated one from the Materials Project"}, "ground_state": {"method": "r²SCAN", "program": "dft", "energy_above_hull_meV_per_atom": 37, "magnetic_order": "none"}, "notes_on_the_results": {"notes": ["Without the coupling, neither edge is a threefold level that lies clear of the other bands, so no split-off energy is given.", "The remaining notes are on the crystal's structure and ground state.", "Another structure of this formula, one from our own calculations in space group R3, lies 25 meV per atom below the crystal."]}, "run_times": {"this_property": ["r²SCAN+SOC single point with band energies (10 atoms, 4×4×4 k-mesh, with a search for the band edges over many further k-points): 6 s on 16 vCPUs (AMD EPYC)."]}}